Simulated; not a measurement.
{"capacitor": "A film of polar (Pca2₁) ZrO₂ (001), 6 cation planes thick, at the polar bulk's lattice, between W(110) electrodes", "model": "It's a periodic stack at 0 K, which starts as one domain with abrupt, coherent interfaces, though the search may move their outermost anions. One slab of the electrode joins the film's top to the next image's bottom, which shorts the capacitor. The cell's area is 80.0 Å², each plane has 6 of the film's cations, and the electrodes are strained onto it. Unless a change is named, the film starts stoichiometric, with each face ending in half of a plane of O, one for each outermost cation. Polarisation is counted from the cubic fluorite's, with every O kept between its two planes of cations.", "method": "Plane-wave PAW DFT in VASP 6.6.1 at 520 eV, with 2 irreducible k-points, Gaussian smearing of 0.15 eV and no spin. For each face the learned potential PET-MAD proposed structures, from a basin-hopping search of the registry and the outermost atoms' places, at one orientation of the electrode. Where it found several low ones, they were ranked by three DFT steps each, in a film of 6 cation planes whose middle was held as in the bulk. The whole stack's atoms and its third cell vector were then relaxed in r²SCAN+rVV10, with PET-MAD proposing the steps. Every other method is a single point on that structure. A barrier is the distance from the Fermi level to the film's band edge, extrapolated to its outermost cations along the straight line of the electrostatic potential at its middle's atoms, whose slope is the field. In a polar (001) fluorite that line is fitted with a tail from each face, which falls to 31% a plane, so its field is the one that the middle would have without the faces' distortions. r²SCAN+rVV10's edges are those of a crystal that repeats the film's middle, on a Γ-centred mesh and without spin–orbit coupling. Each other method's edges are those, moved by its difference from r²SCAN+rVV10 in the bulk. r²SCAN+rVV10, PBEsol, LDA and RPBE, whose gaps are too small, are each self-consistent in the whole stack. The values with HSE06's edges keep r²SCAN+rVV10's potential and Fermi level in the stack. The polarisation is the Berry phase of the crystal that repeats the middle, and the displacement field adds the electrons' response to the film's field, by PBEsol's optical permittivity. A layer's offset is null where it lacks a fifth or more of the bulk's anions. A contact is a pair within 1.2 times the sum of its covalent radii, and isn't a bond where anions lie between two metals.", "known_errors": "These ideal interfaces miss our marks against measured ones, which are rough, oxidised and full of defects. Our 52 barriers with HSE06's edges are a mean of 0.6 eV (28%) off, counting three that we couldn't calculate as wholly wrong, and their changes between electrodes 0.47 eV (94%), with 71% of signs right. In GaN the Fermi level always came out too near the valence band, by up to 1.2 eV. In our own tests, HSE06 in the whole stack differed from its edges alone by a mean of 0.15 eV, and by up to 0.7 (25%). An electrode twice as thick moved two stacks' barriers by up to 0.07 eV (3%), and Quantum ESPRESSO matched VASP's PBEsol barriers to a mean of 0.01 eV (under 1%). The barriers' changes on switching also miss our mark. Eight are a mean of 0.7 eV (130%) from measured ones, which is worse than guessing no change. SrRuO₃'s screening length on BaTiO₃ is 2.1 and 3.4 times two measured ones. An electrode twice as thick moved two stacks' changes by 0.05 eV (14 and 10%). Faces of nearly the same energy can have very different barriers, and the search can miss a lower one. Between HfO₂, Hf₀.₅Zr₀.₅O₂ and ZrO₂ on one electrode, beyond the usual shift between those films, 30% of the barriers differed by over 0.25 eV (14% of their mean), and the worst by 2.5 eV, which can reverse the change on switching. So such a difference may come from the face that was found, and not from the film or electrode.", "numerical_checks": "The relaxation took 9 DFT points, and left a largest force of 0.048 eV/Å. A single point with spin ended with no moment over 0.05 µB.", "doubts": ["Some of these results are doubtful; see the notes after them."], "the_film's_bulk": {"lattice": "stress-free", "atoms_in_its_cell": 12, "that_cell's_r²SCAN+rVV10_edges_A": [5.269, 5.059, 5.081], "angles_deg": [90.0, 90.0, 90.0], "gaps_eV": {"r²SCAN+rVV10": 4.39, "PBEsol": 3.83, "LDA": 3.79, "RPBE": 3.93, "TASK": 5.1, "HSE06": 5.53}, "the_polar_phase's_r²SCAN+rVV10_polarisation_across_the_film_uC_per_cm2": 54.3, "its_PBEsol_optical_permittivity": 5.43}, "the_electrodes": {"crystal": "bcc W", "face": "W(110)", "r²SCAN+rVV10_bulk_a_b_c_A": [3.153, 3.153, 3.153], "principal_strains_to_fit_the_film_percent": [2.6, 0.8], "atomic_planes": 5, "atoms_in_its_first_plane": {"W": 11}}, "polarised_upwards": {"outcome": "It stays polar, with 105% of the bulk's polarisation across its middle.", "between_the_outermost_cation_planes_A": 12.62, "r²SCAN+rVV10_in_the_middle": {"upward_polarisation_of_its_structure_at_no_field_uC_per_cm2": 57.0, "strain_across_the_film_percent": -0.4}, "r²SCAN+rVV10_cation_planes_from_the_bottom": {"height_A": [0.0, 2.51, 5.06, 7.59, 10.12, 12.62], "cations'_offset_above_their_layer's_anions_A": [null, 0.29, 0.31, 0.31, 0.31, null], "that_offset_in_the_bulk_A": [0.29, 0.29, 0.29, 0.29, 0.29, 0.29], "states_at_the_Fermi_level_per_eV_and_cation": [0.088, 0.0054, 0.00029, 0.00058, 0.0079, 0.19], "cations'_mean_Bader_charge_e": [2.46, 2.68, 2.68, 2.68, 2.67, 2.28]}, "r²SCAN+rVV10_interfaces": {"bottom": {"outermost_cations_to_the_electrode's_first_plane_A": 2.8, "that_plane's_buckling_A": 0.23, "outermost_non-metals'_heights_beyond_those_cations_A": {"O": [1.19, 1.21, 1.24, 1.28, 1.38, 1.41]}, "contacts_from_the_film_to_the_electrode": [{"pair": "O–W", "per_nm2": 17.5, "shortest_and_mean_A": [2.04, 2.16]}, {"pair": "Zr–W", "per_nm2": 28.8, "shortest_and_mean_A": [2.99, 3.47]}], "Bader_charge_of_the_electrode's_nearer_half_e_per_nm2": 3.14, "outermost_non-metals'_mean_Bader_charges_e": {"O": -1.26}, "search": "PET-MAD relaxed 192 structures, and DFT tried 4. In J/m² over the chosen one they had 0.00, 0.00, 0.13, 0.08 in r²SCAN+rVV10, roughly, and 0.00, 0.00, 0.08, 0.11 on PET-MAD."}, "top": {"outermost_cations_to_the_electrode's_first_plane_A": 2.56, "that_plane's_buckling_A": 0.33, "outermost_non-metals'_heights_beyond_those_cations_A": {"O": [0.31, 0.35, 0.42, 0.48, 0.54, 0.94]}, "contacts_from_the_film_to_the_electrode": [{"pair": "O–W", "per_nm2": 8.8, "shortest_and_mean_A": [2.01, 2.08]}, {"pair": "Zr–W", "per_nm2": 28.8, "shortest_and_mean_A": [2.84, 3.26]}], "Bader_charge_of_the_electrode's_nearer_half_e_per_nm2": 0.0, "outermost_non-metals'_mean_Bader_charges_e": {"O": -1.26}, "search": "PET-MAD relaxed 192 structures, and DFT tried 4. In J/m² over the chosen one they had 0.00, 0.00, 0.11, 0.10 in r²SCAN+rVV10, roughly, and 0.00, 0.08, 0.10, 0.11 on PET-MAD."}}, "r²SCAN+rVV10_structure": {"formula": "O72Zr36W55", "cell_A": [[5.269, 0.0, 0.0], [0.0, 15.177, 0.0], [1.789, -2.567, 26.73]], "only_these_atoms_are_printed": "those from 0.7 Å inside the outermost cations' planes to 3.7 Å outside", "atoms_x_y_z_A": "W 3.24 8.29 -2.94; W 0.45 9.82 -2.90; W 4.45 0.21 -2.85; W 3.70 5.72 -2.84; W 1.36 4.41 -2.80; W 2.11 14.00 -2.79; W 1.52 1.54 -2.77; W 0.78 7.03 -2.76; W 4.09 2.79 -2.73; W 2.88 11.01 -2.72; W 5.14 12.36 -2.70; O 0.65 3.10 -1.41; O 3.24 4.21 -1.38; O 3.57 14.31 -1.28; O 0.61 8.55 -1.24; O 3.18 9.42 -1.21; O 0.83 13.44 -1.19; Zr 5.01 5.04 -0.03; Zr 2.36 7.74 -0.03; Zr 2.43 2.56 0.00; Zr 2.49 12.72 0.00; Zr 5.00 10.08 0.02; Zr 5.13 15.07 0.04; O 3.35 6.05 0.67; Zr 2.72 5.13 12.57; Zr 5.23 2.48 12.58; Zr 2.66 15.10 12.60; Zr 0.12 7.70 12.62; Zr 0.06 12.80 12.65; Zr 2.78 9.88 12.69; O 2.08 7.05 12.93; O 4.73 5.79 12.96; O 0.69 0.61 13.04; O 3.28 1.80 13.10; O 4.09 11.32 13.16; O 1.43 11.38 13.56; W 4.86 5.76 15.01; W 2.09 7.28 15.02; W 0.67 0.30 15.04; W 3.15 1.75 15.11; W 4.03 11.39 15.20; W 1.49 9.99 15.21; W 1.28 12.77 15.21; W 4.41 8.63 15.22; W 3.60 14.13 15.23; W 2.56 4.47 15.33; W 0.21 3.11 15.35"}}, "notes_on_the_results": {"doubts": ["The film is too thin to have a bulk-like middle, so no barrier or field is given, and its polarisation is rough."]}, "run_times": ["r²SCAN+rVV10 relaxation of the film's bulk crystal in VASP (12 atoms): 608 s on 32 vCPUs (AMD EPYC).", "r²SCAN+rVV10, PBEsol, LDA, RPBE, TASK band edges of the film's bulk crystal in VASP (12 atoms): 92 s on 32 vCPUs (AMD EPYC).", "HSE06 band edges of the film's bulk crystal in VASP (12 atoms): 2,387 s on 32 vCPUs (AMD EPYC).", "r²SCAN+rVV10 Berry phases and PBEsol optical permittivity of the film's bulk crystal in VASP (12 atoms): 736 s on 32 vCPUs (AMD EPYC).", "r²SCAN+rVV10 relaxation of an electrode's bulk crystal in VASP (2 atoms): 181 s on 16 vCPUs (AMD EPYC).", "search for an interface's structure with the learned potential PET-MAD, 2 runs (127 atoms): 561 to 892 s each on 32 vCPUs (AMD EPYC, Intel Xeon).", "first relaxation of a capacitor with the learned potential PET-MAD, 7 runs (163 atoms): 16 to 21 s each on 8 vCPUs (AMD EPYC, Intel Xeon).", "r²SCAN+rVV10 relaxation of a capacitor in VASP, with steps from PET-MAD, 9 runs (163 atoms): 1,567 to 3,474 s each on 32 vCPUs (AMD EPYC, Intel Xeon).", "r²SCAN+rVV10 single point of a capacitor in VASP, with Bader charges by critic2 (163 atoms): 1,179 s on 32 vCPUs (Intel Xeon).", "PBEsol, LDA, RPBE single points of a capacitor in VASP (163 atoms): 677 s on 32 vCPUs (AMD EPYC).", "PBEsol single point of a capacitor in VASP (163 atoms): 725 s on 32 vCPUs (AMD EPYC).", "r²SCAN+rVV10 single point of a capacitor with spin in VASP (163 atoms): 1,380 s on 32 vCPUs (AMD EPYC).", "TASK single point of a capacitor in VASP (163 atoms): 930 s on 32 vCPUs (AMD EPYC).", "r²SCAN+rVV10 band edges and Berry phase of a crystal that repeats the film's middle in VASP (12 atoms): 73 s on 32 vCPUs (Intel Xeon)."]}